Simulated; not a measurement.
{"formula": "SrMgF4", "space_group": "Cmcm", "property": "dielectric response", "method": {"name": "r²SCAN perturbation theory, at 0 K", "program": "dft", "known_error": "In our tests against measurements, in r²SCAN, electronic permittivities of main-group and closed-shell compounds were typically 4% too high (65 crystals)."}, "notes": ["The indices and the reflectance, at normal incidence, hold well below the gap and above the vibrations, and the polarisability is by Clausius and Mossotti's relation. A single permittivity is a mean over directions, and the single index and the reflectance follow from the mean electronic permittivity. The principal indices are listed lowest first, and the birefringence is their spread.", "Tensors have x along a and y in the plane of a and b, and a Born tensor is that of the atom at its site's listed position, with a row for each direction of the field. An element's sites are numbered in the structure's order.", "The listed frequencies are harmonic, at Γ and transverse, with each degenerate set given once, and a negative one is imaginary. Stability away from Γ wasn't calculated.", "The remaining notes are on the crystal's structure and ground state.", "A real form can lie above another if it is made at high pressure or temperature. DFT can also misrank two forms, as r²SCAN puts rutile above anatase, and hcp Co above bcc.", "The gap of a halide in r²SCAN is typically 25 to 35% too narrow, by our tests."], "caution": "Some of these results are doubtful; see the notes after them.", "structure": {"cell": {"a": 4.031, "b": 14.581, "c": 5.511}, "sites": [["Sr", "4c", 0, 0.3358, 0.25], ["Mg", "4c", 0, 0.0904, 0.25], ["F", "4a", 0, 0, 0], ["F", "4c", 0, 0.6, 0.25], ["F", "8f", 0, 0.1873, 0.0014]], "relaxed_in": "r²SCAN", "starting_structure": "a calculated one from the Materials Project"}, "values": {"static_permittivity": null, "electronic_permittivity": 2.09, "ionic_permittivity": null, "refractive_index": 1.44, "principal_refractive_indices": [1.428, 1.453, 1.453], "birefringence": 0.026, "reflectance_below_the_gap": 0.033, "electronic_polarisability_Å3_per_formula_unit": 5.14, "static_permittivity_tensor": null, "electronic_permittivity_tensor": [[2.11, 0, 0], [0, 2.04, 0], [0, 0, 2.11]], "born_charges_e": [{"site": "Sr", "mean": 2.44, "tensor": [[2.61, 0, 0], [0, 2.18, 0], [0, 0, 2.54]]}, {"site": "Mg", "mean": 1.95, "tensor": [[1.95, 0, 0], [0, 1.97, 0], [0, 0, 1.94]]}, {"site": "F1", "mean": -1.05, "tensor": [[-0.87, 0, 0], [0, -1.2, -0.17], [0, -0.17, -1.07]]}, {"site": "F2", "mean": -1.08, "tensor": [[-1.29, 0, 0], [0, -0.87, 0], [0, 0, -1.08]]}, {"site": "F3", "mean": -1.14, "tensor": [[-1.21, 0, 0], [0, -1.04, -0.03], [0, -0.07, -1.16]]}], "infrared_active_frequencies_cm-1": [-111, 88, 89, 102, 180, 209, 228, 285, 300, 310, 336, 343, 434, 434, 578, 610], "permittivity_that_each_adds": null, "other_optical_frequencies_cm-1": [100, 103, 103, 122, 135, 193, 203, 224, 259, 288, 321, 326, 335, 362, 433, 480, 513], "highest_polar_longitudinal_frequency_cm-1": 653}, "ground_state": {"method": "r²SCAN", "program": "dft", "energy_above_hull_meV_per_atom": 54, "magnetic_order": "none"}, "notes_on_the_results": {"notes": ["The static permittivity is too unsure to count as a result. A vibration at Γ is imaginary, at 111i cm⁻¹, so in r²SCAN the crystal would distort, unless zero-point motion or heat holds it. The ions' response holds only at a minimum. Moving the atoms along the vibration at 111i cm⁻¹ would lower the space group to Cmc2_1. From the electrons and the real vibrations alone, the static permittivity would be 8.04 along a, 12.2 along b and 10.6 along c, with a mean of 10.3. That leaves out a polar vibration that came out imaginary or at zero, so a real crystal's value may be far higher for a field along that vibration's dipole.", "The lowest optical vibration's kinetic energy is 91% F, and the highest one's 75% F and 25% Mg.", "By site, the lowest vibration's kinetic energy is 74% F1 and 16% F3.", "The structure's symmetry forbids piezoelectricity.", "The remaining notes are on the crystal's structure and ground state.", "Another structure of this formula, a measured one (COD 2012071) in space group P2_1, lies 38 meV per atom below the crystal."]}, "run_times": {"this_property": ["r²SCAN DFPT Γ-point phonons, permittivity and Born charges with their ground state (12 atoms, 60 k-points, further k-points of its own for the field's response): 18 s on 16 vCPUs (AMD EPYC)."]}}